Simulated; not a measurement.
{"formula": "C6H12Li2O12S2", "space_group": "P-1", "property": "Seebeck coefficient against doping and temperature", "of": {"carriers": "holes"}, "method": {"name": "Boltzmann equation at a constant relaxation time, on HSE06's bands with spin–orbit coupling, as our own script fitted them to its levels and r²SCAN's", "program": "The DFT code and BoltzTraP2 26.3.1", "known_error": "In our only tests with gaps over 1 eV in r²SCAN, on three oxides and TiCoSb, whose gaps reach 2.2 eV, it fell short of all 14 measured coefficients, typically by a third."}, "notes": ["BoltzTraP2 interpolated the bands from 62 k-points that symmetry leaves distinct, and misses further points near the edges by about 1 meV.", "Each mass is that of one parabolic band with as many holes and the same conductivity or Seebeck coefficient.", "While one sign of carrier conducts, the coefficient depends on how the relaxation time changes with energy, and not on its length. The second set of values has scattering in proportion to the density of states, which in doped crystals missed measurements by more, nearly always falling short, and sometimes had the wrong sign.", "The highest power factor is sought among the dopings of 10¹⁷ to 10²¹ per cm³ that give the coefficient the carriers' own sign, and leave the Fermi level within 0.5 eV of the gap.", "Doping only moves the Fermi level in the static crystal's bands, which is crude at 10²¹ per cm³. Phonon drag and polarons are left out, and whether the crystal can be so doped or so heated isn't calculated.", "The remaining notes are on the crystal's structure and ground state.", "The gap in r²SCAN+rVV10 is typically 20 to 30% too narrow, by our tests."], "caution": "Some of these results are doubtful; see the notes after them.", "values": {"net_doping_per_cm3": [1e+18, 1e+19, 1e+20, 1e+21], "seebeck_coefficient_microvolt_per_K": {"300 K": [756, 557, 358, 148], "600 K": [760, 561, 362, 151], "900 K": [760, 561, 362, 151]}, "seebeck_coefficient_with_scattering_by_density_of_states_microvolt_per_K": {"300 K": [758, 560, 360, 153], "600 K": [763, 565, 365, 155], "900 K": [763, 565, 365, 155]}, "seebeck_coefficient_by_axis_microvolt_per_K": {"best conducting": {"300 K": [756, 557, 358, 148], "600 K": [759, 560, 361, 150], "900 K": [759, 561, 361, 150]}, "second": {"300 K": [752, 554, 355, 155], "600 K": [768, 569, 370, 162], "900 K": [768, 569, 370, 160]}, "third": {"300 K": [767, 568, 370, 168], "600 K": [775, 577, 377, 169], "900 K": [772, 574, 374, 164]}}, "conductivity_over_relaxation_time_1e18_per_ohm_m_s": {"300 K": [0.0022, 0.022, 0.21, 1.9], "600 K": [0.0013, 0.013, 0.13, 1.1], "900 K": [0.0009, 0.009, 0.089, 0.78]}, "conductivity_over_relaxation_time_by_axis_1e18_per_ohm_m_s": {"best conducting": {"300 K": [0.0061, 0.061, 0.6, 5.4], "600 K": [0.0036, 0.036, 0.36, 3.2], "900 K": [0.0025, 0.025, 0.25, 2.2]}, "second": {"300 K": [0.00028, 0.0028, 0.027, 0.23], "600 K": [0.00017, 0.0017, 0.017, 0.15], "900 K": [0.00012, 0.0012, 0.012, 0.11]}, "third": {"300 K": [0.0001, 0.001, 0.0099, 0.091], "600 K": [6.8e-05, 0.00068, 0.0067, 0.062], "900 K": [5.1e-05, 0.00051, 0.005, 0.045]}}, "fermi_level_below_the_valence_band_top_eV": {"300 K": [-0.19, -0.13, -0.07, 0.0], "600 K": [-0.41, -0.29, -0.17, -0.04], "900 K": [-0.64, -0.46, -0.28, -0.09]}, "conductivity_mass_in_electron_masses": {"300 K": [13, 13, 13, 15], "600 K": [22, 22, 22, 25], "900 K": [31, 31, 32, 36]}, "seebeck_mass_in_electron_masses": {"300 K": [7.6, 7.6, 7.5, 6.0], "600 K": [3.9, 3.9, 3.9, 3.1], "900 K": [2.6, 2.6, 2.6, 2.1]}, "highest_power_factor_over_relaxation_time_1e10_W_per_m_K2_s": {"300 K": 4.7, "600 K": 2.9, "900 K": 2.0}, "doping_at_that_power_factor_per_cm3": {"300 K": 6e+20, "600 K": 6e+20, "900 K": 6e+20}, "seebeck_coefficient_at_that_power_factor_microvolt_per_K": {"300 K": 196, "600 K": 207, "900 K": 207}, "gap_of_these_bands_eV": 4.3}, "structure": {"cell": {"a": 6.196, "b": 7.092, "c": 8.088, "alpha": 72.7, "beta": 69.34, "gamma": 66.55}, "sites": [["Li", "2i", 0.1975, 0.318, 0.0997], ["H", "2i", 0.0928, 0.0071, 0.3101], ["H", "2i", 0.1787, 0.0953, 0.4203], ["H", "2i", 0.2849, 0.6739, 0.8733], ["H", "2i", 0.3489, 0.6967, 0.0837], ["H", "2i", 0.3609, 0.9042, 0.9478], ["H", "2i", 0.4679, 0.2195, 0.3959], ["C", "2i", 0.3409, 0.3938, 0.6075], ["C", "2i", 0.3581, 0.5504, 0.6691], ["C", "2i", 0.4816, 0.3425, 0.4407], ["O", "2i", 0.1084, 0.5684, 0.2243], ["O", "2i", 0.1454, 0.1112, 0.6552], ["O", "2i", 0.2026, 0.0796, 0.2992], ["O", "2i", 0.1996, 0.1686, 0.9173], ["O", "2i", 0.2183, 0.5919, 0.8348], ["O", "2i", 0.4336, 0.751, 0.9633], ["S", "2i", 0.1301, 0.2664, 0.7476]], "relaxed_in": "r²SCAN+rVV10", "starting_structure": "a measured one from the Crystallography Open Database"}, "ground_state": {"method": "r²SCAN+rVV10", "program": "dft", "energy_above_hull_meV_per_atom": 104, "magnetic_order": "none"}, "notes_on_the_results": {"notes": ["The holes are so heavy that they may hop rather than move in bands, which the calculation assumes.", "The bands are r²SCAN's, corrected by a fit to HSE06's own levels at 37 k-points. Near the edges the fit misses a point that is left out of it by about 1 meV, on average.", "The bands have a gap of 4.30 eV, against a gap of 3.50 eV in r²SCAN with spin–orbit coupling.", "Within 0.3 eV of their top, the valence bands have maxima at the zone-boundary point k = (0.5, 0.5, 0) (one valley). Here k is in the reciprocal axes of the conventional cell. Valleys with a barrier of under 15 meV between them count as one.", "The values without an axis are for grains of all orientations side by side. In so low a symmetry the axes are the conductivity's principal ones, which are found anew at each doping and temperature. It can conduct under 5% as well along the second and along the third as it does at best, so the coefficient there is of little use.", "The remaining notes are on the crystal's structure and ground state.", "Its volume ends 6% smaller than in the measured structure from which it began. The calculation leaves out thermal and zero-point expansion."]}, "run_times": {"this_property": ["r²SCAN single point, 2 runs (34 atoms): 7 s (48 k-points) and 11 s (120 k-points) on 16 vCPUs (AMD EPYC).", "r²SCAN single point with band energies, 2 runs (34 atoms, 48 k-points): 12 s (bands at 67 k-points) and 17 s (bands at 155 k-points) on 16 vCPUs (AMD EPYC).", "r²SCAN+SOC single point with band energies, 3 runs (34 atoms, 48 k-points): from 49 s (bands at 7 k-points) to 92 s (bands at 40 k-points) on 16 vCPUs (Intel Xeon), summing to 3.2 min.", "Gaussian-process model of a hybrid's correction to the bands, 3 runs: 1 to 2 s each on 4 vCPUs (Intel Xeon), summing to 4 s.", "HSE06+SOC single point with band energies, 2 runs (34 atoms, 12 k-points, light settings): 52 s (bands at 12 k-points) and 63 s (bands at 18 k-points) on 16 vCPUs (AMD EPYC).", "BoltzTraP2, band interpolation and Boltzmann transport (34 atoms, 4 bands, 62 irreducible k-points): 3 s on 4 vCPUs (Intel Xeon).", "BoltzTraP2, band interpolation and search for valleys (34 atoms, 4 bands, 62 irreducible k-points): 2 s on 4 vCPUs (Intel Xeon).", "Together these used 95 vCPU-minutes."]}}